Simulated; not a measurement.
{"formula": "CsNaYCl5", "space_group": "C2/c", "property": "spin–orbit splittings at the band edges", "method": {"name": "r²SCAN with spin–orbit coupling", "program": "dft", "known_error": "In our tests on 11 semiconductors with no atom heavier than tellurium, r²SCAN's split-off energies were typically 5% under the measured ones (in Carrier and Wei, arXiv:cond-mat/0403409), while its gaps are usually too narrow, and its spin splittings have had only one test against measurement (Sakano et al., arXiv:1205.3005)."}, "notes": ["The bands, and so the gap, were made self-consistent with spin–orbit coupling, with no atom moved.", "The crystal has an inversion, which with time reversal keeps every level twofold, so no band's spins are split.", "Coordinates of k are in the reciprocal axes of the conventional cell.", "The remaining notes are on the crystal's structure and ground state.", "The gap of a halide in r²SCAN+rVV10 is typically 25 to 35% too narrow, by our tests."], "structure": {"cell": {"a": 8.507, "b": 12.721, "c": 9.925, "beta": 105.73}, "sites": [["Cs", "4e", 0, 0.3443, 0.25], ["Na", "4e", 0, 0.6743, 0.25], ["Y", "4a", 0, 0, 0], ["Cl", "4e", 0, 0.0722, 0.25], ["Cl", "8f", 0.0955, 0.19, 0.5867], ["Cl", "8f", 0.1926, 0.4421, 0.9564]], "relaxed_in": "r²SCAN+rVV10", "starting_structure": "a calculated one from the Alexandria database"}, "values": {"r²SCAN_gap_without_the_coupling_eV": 5.3, "r²SCAN_gap_with_the_coupling_eV": 5.3, "valence_top_at": "zone-boundary point k = (0.5, 0.5, −0.5)", "conduction_bottom_at": "Γ", "valence_spin_splitting_meV": 0, "valence_spin_splitting_coefficient_α_eV_Å": 0, "conduction_spin_splitting_meV": 0, "conduction_spin_splitting_coefficient_α_eV_Å": 0}, "ground_state": {"method": "r²SCAN+rVV10", "program": "dft", "energy_above_hull_meV_per_atom": 69, "magnetic_order": "none"}, "notes_on_the_results": {"notes": ["Without the coupling, neither edge is a threefold level that lies clear of the other bands, so no split-off energy is given."]}, "run_times": {"this_property": ["r²SCAN single point (16 atoms, 18 k-points): 13 s on 4 vCPUs (Intel Xeon).", "r²SCAN single point (16 atoms, 84 k-points): 9 s on 16 vCPUs (Intel Xeon).", "r²SCAN single point with band energies, 3 runs (16 atoms, 18 k-points): from 8 s (bands at 34 k-points) to 16 s (bands at 56 k-points) on 16 vCPUs (Intel Xeon), summing to 34 s.", "r²SCAN+SOC single point with band energies (16 atoms, 18 k-points, with a search for the band edges over many further k-points): 23 s on 16 vCPUs (Intel Xeon).", "Together these used 18 vCPU-minutes."]}}